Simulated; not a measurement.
{"formula": "AgCd2AlTe4", "space_group": "I-42m", "property": "point defect", "of": {"defect": "Ag on Cd's site"}, "method": {"name": "HSE06 supercell at one k-point, with the atoms held where r²SCAN+rVV10 left them after a search in PBEsol, and corrected for its size", "program": "VASP 6.6.1, with our DFT code for the band gap and the permittivities, and pydefect 0.10.1 for the correction", "known_error": "This sort of defect wasn't checked systematically, but donors' levels deeper than 0.1 eV were 0.3 eV from measured ones on average, and anion vacancies' 0.5 eV."}, "notes": ["Charges from +3 to −3 were calculated, in a supercell of 48 atoms whose images lie 11.9 Å apart. There, at one mean-value k-point, away from Γ, VASP relaxed 17 defect structures with PBEsol, and then, with r²SCAN+rVV10, the best at each charge that the defect held. A relaxation stops, often at its first step in the second functional, once it is predicted to gain under 4 meV more in the first or 8 meV in the second, and that gain is counted. One that runs out of steps may have up to 50 meV left. The size correction (after Kumagai and Oba) uses a static permittivity of 9.9 to 10.2 by axis.", "Where Ag has a partly filled d or f shell, its levels are less sure, since its structures and spins are r²SCAN's, and a hybrid too can misplace such a shell.", "Only the nearest neighbours are listed, so longer bonds may be left out.", "The remaining notes are on the crystal's structure and ground state.", "r²SCAN+rVV10 puts Cu's and Ag's filled d levels too high, so such a compound's gap is typically 0.6 to 1.1 eV too narrow, and can close.", "With spin–orbit coupling a gap in r²SCAN+rVV10 is usually too narrow, so it needn't be nearer the real one than the gap without."], "caution": "Some of these results are doubtful; see the notes after them.", "structure": {"cell": {"a": 6.43, "c": 12.526}, "sites": [["Ag", "2a", 0, 0, 0], ["Cd", "4d", 0, 0.5, 0.25], ["Al", "2b", 0, 0, 0.5], ["Te", "8i", 0.2391, 0.2391, 0.3825]], "relaxed_in": "r²SCAN+rVV10", "starting_structure": "a calculated one, made by putting other elements into a structure from the Materials Project or the Crystallography Open Database and relaxing it with the learned potential PET-OMat"}, "values": {"host_band_gap_eV": 1.82, "stable_charges": [0, -1], "transition_levels": [{"charges": "0/-1", "above_valence_band_eV": null, "below_conduction_band_eV": null}]}, "ground_state": {"method": "r²SCAN+rVV10", "program": "our DFT code", "energy_above_hull_meV_per_atom": 1, "magnetic_order": "none"}, "notes_on_the_results": {"notes": ["VASP then ran HSE06 on three of the defect's structures and on the perfect cell, with the atoms held. Those are the states that were stable in r²SCAN or might become so, and the hybrid hasn't tested any other charge. The valence-band top is the perfect cell's highest level, moved by r²SCAN's step from its k-point to the true top, and the gap of 1.8 eV is HSE06's by our DFT code. These values leave out spin–orbit coupling, which narrows the ground state's gap by 0.20 eV.", "A carrier is widely spread in the hybrid. In so small a cell its exchange with itself and the size correction then make its level too deep, so that isn't settled. In our tests such acceptors came out 0.15 to 0.35 eV deeper than measured.", "As the Fermi level rises through the gap, the defect's charge goes from 0 to −1. (0/−1) isn't settled, and came out 0.23 eV above the valence-band top and 1.59 eV below the conduction-band bottom. No positive state was found to be stable in the gap (though the crossing (+1/0) lies only 0.13 eV inside the valence band).", "Counting from the valence-band top, the study from r²SCAN+rVV10's energies, in the same gap, has (0/−1) at 0.15 eV.", "At a charge of −1, it has 4 Te at 2.75 Å, where Cd had 4 Te at 2.82 Å. At a charge of 0, with one unpaired electron and 54% of the atoms' spin on five Te and one Ag, it has 4 Te at 2.75 Å, where Cd had 4 Te at 2.82 Å.", "At a charge of 0 a carrier has a wide orbital, which in so small a cell gains up to 0.08 eV too much by exchange with itself, so it may be bound that much less."]}, "run_times": {"this_property": ["Our DFT code, r²SCAN single point, 2 runs (8 atoms): 5 s (32 k-points) and 8 s (147 k-points) on 4 vCPUs.", "Our DFT code, r²SCAN single point with band energies, 3 runs (8 atoms): from 6 s (32 k-points, bands at 3 k-points) to 9 s (75 k-points, bands at 4 k-points) on 4 vCPUs, summing to 24 s.", "Our DFT code, HSE06 single point with band energies (8 atoms, 75 k-points, bands at 1 k-point): 62 s on 16 vCPUs (AMD EPYC).", "Our DFT code, r²SCAN DFPT Γ-point phonons, permittivity and Born charges with their ground state (8 atoms, 5×5×5 k-mesh, further k-points of its own for the field's response): 63 s on 16 vCPUs (AMD EPYC).", "pydefect, finite-size charge corrections, 21 runs: 2 to 3 s each on 4 vCPUs, summing to 50 s.", "Its runs, timed or not, include those on the perfect crystal, and the semilocal search for the defect's structures."]}}